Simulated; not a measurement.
{"material": "amorphous SiO₂/largely crystalline HfO₂ with an oxide layer of 50% Ca and 50% Po", "family": "dipole layers between amorphous silica and largely crystalline hafnia", "design": {"dopant": "Ca", "codopant": "Po", "share": 50}, "added_cations_1e14_per_cm2": {"Ca": 3.63, "Po": 3.63}, "method": "Learned potentials made this structure. NEP89 quenched the two films, and PET-MAD relaxed them, and then, with every mass set to 25 u, melted the middle of the stack at 5000 K, held it at 3200 K for 4.5 ps, cooled it to 1400 K in 9 ps and then to 100 K, and relaxed it. r²SCAN at 500 eV (PAW, Γ point, dipole correction) then relaxed it for up to 12 steps, towards 0.12 eV/Å. Atoms tagged 0 stayed where the potentials put them, and those tagged 2 moved as one body. The undoped stacks' and crystalline oxides' values were calculated beforehand in the DFT code, with the same PAW files. A threshold shift is the vacuum step of a blank, which is the same stack with a layer of HfO₂, less this stack's.", "check_against_measurements": "This method missed its check: for six elements, differences between mean shifts were 0.32 V off, where 0.25 was allowed and predicting no change gives 0.44. That supports a large change's direction, and not its size. The other quantities are unchecked. No measured shift was compared for Ca. No measured shift was compared for Po.", "limits": "There is no silicon channel, gate metal or fixed charge, and the layer was put at the interface by hand. The potentials have no explicit long-range electrostatics. PET-MAD's energies favour large dipoles more than r²SCAN's do, so it probably exaggerates differences between layers. The slab's free faces can set its gap. The melt's height is fixed by an assumed volume for each oxide, which the added thickness mostly repeats.", "note": "This is one small glass. Its step scatters from glass to glass by 0.6 to 1.2 V, depending on the layer, so only the mean of many is a prediction. A state's shares are as the DFT code divides it among the atoms, and another division would give other shares.", "zero_of_the_shifts": "The blank only adds HfO₂ to HfO₂, which should shift nothing, yet its vacuum step lies 0.26 ± 0.05 V from that of the stack with no layer, for an unknown cause. So the zero of these shifts is unsure by about that much, and those from the blank were mostly more negative than the measured ones.", "threshold_shift_of_all_cells_V": {"mean": -0.968, "standard_error": 0.074, "cells": 127, "mean_from_the_stack_with_no_layer": -0.707}, "r2SCAN": {"vacuum_step_hafnia_less_silica_eV": -0.62, "slab_gap_eV": 3.342, "highest_filled_state_shares": {"O": 0.95, "Si": 0.0, "Hf": 0.05, "Ca": 0.0, "Po": 0.0}, "lowest_empty_state_shares": {"O": 0.48, "Si": 0.02, "Hf": 0.02, "Ca": 0.01, "Po": 0.47}, "threshold_shift_V": -1.276, "largest_force_left_eV_per_angstrom": 0.057, "dopants": {"Ca": {"effective_coordination_number": 5.47, "oxygen_bond_angstrom": 2.377, "share_of_its_oxygens_on_Si": 0.61, "share_of_its_oxygens_on_Hf": 0.5}, "Po": {"effective_coordination_number": 3.2, "oxygen_bond_angstrom": 2.045, "share_of_its_oxygens_on_Si": 0.33, "share_of_its_oxygens_on_Hf": 0.5}}, "Si_O_Si_bridges": 42, "oxygens_on_one_Si": 13, "O_O_bonds": 0}, "structure_from_the_learned_potentials": {"cell_angstrom": [10.5, 10.5, 29.0], "elements": "O O O O Si Si O Si Si Si Si O O Si O O O O Si O O O Si O O O Si Si O Si Si Si Si O O O O Si O O O Si O Si O O O O Si O O O O O O Si Si O Si O O O O O Si O O O O Si O O Hf O O O O O O O O O O O O O O Hf O Hf O Hf O O Hf O O O O O Hf Hf O Hf O O O O O Hf O Hf Hf Hf O Hf O Hf O Hf O O O O O O Hf Hf Hf O Hf O O O Hf Hf Hf O O O O Hf Hf O O O Ca O Ca O O O O Po Ca O O Po Ca Po O O Po O", "tags": "11100110101111110100100100100100010101110111101110000011010011101010010111211112112221122211221212112121222222211222121212121112221211212112111211111111111111111111", "positions_angstrom": [[1.641, 2.824, 9.767], [10.349, 7.044, 11.841], [1.409, 5.551, 13.478], [1.158, 9.436, 7.133], [10.282, 9.322, 7.939], [5.645, 8.556, 14.221], [3.929, 1.945, 14.152], [3.871, 9.848, 6.447], [1.559, 1.661, 10.877], [7.702, 5.45, 6.398], [3.859, 0.211, 9.325], [4.149, 5.589, 11.802], [1.418, 5.067, 10.992], [9.043, 7.691, 12.557], [5.158, 7.666, 10.944], [4.57, 3.192, 11.397], [6.388, 6.367, 6.199], [10.459, 1.38, 11.025], [8.786, 3.986, 8.791], [4.925, 8.612, 6.277], [10.239, 4.646, 9.014], [4.45, 1.598, 8.768], [5.206, 7.167, 6.96], [8.197, 0.565, 10.108], [5.641, 7.363, 8.525], [8.546, 9.056, 5.359], [1.232, 6.25, 12.063], [4.771, 2.083, 7.255], [7.656, 3.997, 5.664], [1.214, 4.369, 9.569], [1.164, 9.407, 5.521], [3.706, 4.853, 7.855], [9.131, 0.048, 5.762], [4.705, 4.799, 9.168], [3.899, 6.18, 6.919], [8.492, 3.151, 10.171], [9.299, 10.493, 7.391], [4.032, 7.203, 11.961], [7.461, 8.606, 9.769], [9.394, 8.11, 14.089], [9.624, 7.906, 7.478], [8.669, 9.542, 10.278], [2.009, 2.111, 12.382], [8.858, 1.776, 10.981], [5.139, 9.887, 9.886], [0.422, 7.996, 5.113], [2.573, 0.474, 10.319], [4.394, 7.971, 13.324], [5.033, 4.576, 10.755], [3.931, 3.467, 7.023], [6.352, 2.299, 7.123], [4.395, 0.877, 6.212], [0.125, 0.099, 5.055], [2.744, 9.601, 5.262], [8.812, 4.484, 12.696], [2.237, 1.403, 13.911], [9.46, 7.758, 5.843], [8.917, 9.175, 11.844], [7.792, 2.586, 6.469], [8.871, 6.288, 5.622], [6.545, 7.295, 14.633], [6.616, 4.896, 10.97], [6.232, 4.714, 13.466], [8.246, 1.367, 5.48], [5.858, 8.423, 9.733], [8.867, 2.793, 7.68], [1.702, 2.64, 14.92], [2.251, 5.004, 8.554], [7.91, 5.144, 8.004], [7.43, 5.184, 12.395], [3.472, 9.816, 8.035], [10.123, 9.322, 9.542], [1.304, 2.749, 17.017], [5.611, 7.61, 19.328], [1.447, 9.431, 23.942], [7.772, 9.488, 16.059], [3.061, 5.872, 20.202], [8.356, 4.541, 18.254], [3.1, 1.503, 17.063], [6.689, 5.932, 23.945], [2.969, 9.546, 20.342], [1.687, 8.552, 15.545], [1.761, 7.68, 22.125], [9.504, 9.436, 23.892], [9.501, 5.94, 23.9], [8.152, 1.664, 12.441], [4.028, 6.361, 15.533], [5.542, 0.683, 23.513], [4.292, 4.19, 21.932], [8.134, 5.936, 22.423], [8.119, 4.663, 15.5], [3.724, 7.853, 19.605], [4.291, 0.683, 21.927], [7.017, 4.185, 22.129], [3.443, 8.126, 16.316], [7.016, 0.684, 22.129], [5.375, 3.553, 16.081], [4.247, 5.943, 23.89], [8.293, 5.974, 20.362], [6.518, 6.234, 16.97], [5.546, 4.184, 23.517], [2.822, 0.555, 18.93], [7.016, 7.685, 22.131], [5.767, 5.454, 15.343], [1.765, 0.683, 22.125], [9.544, 0.684, 21.939], [9.503, 2.434, 23.894], [6.69, 9.435, 23.945], [1.762, 4.187, 22.119], [2.879, 9.432, 22.409], [4.248, 9.435, 23.882], [9.759, 0.543, 19.765], [1.568, 5.483, 18.132], [0.299, 0.682, 23.52], [9.543, 4.187, 21.94], [5.541, 7.684, 23.517], [0.969, 1.134, 18.545], [0.3, 4.183, 23.52], [8.835, 2.422, 20.255], [0.297, 7.681, 23.523], [2.758, 7.082, 17.941], [1.446, 5.929, 23.943], [3.699, 9.367, 17.992], [1.446, 2.436, 23.936], [6.517, 9.69, 13.387], [3.26, 2.206, 20.113], [6.865, 6.134, 18.862], [2.882, 5.934, 22.412], [8.132, 9.434, 22.421], [4.249, 2.435, 23.881], [9.548, 4.268, 19.844], [6.69, 2.434, 23.941], [0.326, 9.315, 19.599], [2.961, 4.038, 18.009], [8.134, 2.434, 22.419], [9.6, 7.833, 19.832], [2.881, 2.436, 22.407], [5.875, 0.972, 17.57], [0.596, 3.672, 18.825], [9.544, 7.681, 21.939], [8.336, 9.526, 20.289], [3.972, 4.077, 19.75], [4.843, 1.689, 15.991], [4.291, 7.683, 21.929], [2.876, 10.364, 13.625], [5.754, 4.531, 19.276], [10.243, 4.168, 14.397], [8.61, 0.61, 18.127], [5.978, 2.311, 12.829], [7.726, 6.817, 12.311], [0.206, 6.161, 19.45], [0.607, 0.55, 14.123], [2.414, 7.421, 11.777], [8.146, 0.12, 14.253], [3.123, 4.039, 13.201], [9.859, 2.525, 16.301], [6.794, 1.508, 14.921], [1.224, 9.163, 13.683], [8.41, 7.192, 15.983], [7.057, 9.845, 17.977], [4.915, 9.282, 15.491], [8.399, 7.662, 18.238], [7.966, 3.128, 16.787], [0.883, 4.78, 16.462]]}, "structure_after_r2SCAN": {"cell_angstrom": [10.5, 10.5, 29.0], "elements": "O O O O Si Si O Si Si Si Si O O Si O O O O Si O O O Si O O O Si Si O Si Si Si Si O O O O Si O O O Si O Si O O O O Si O O O O O O Si Si O Si O O O O O Si O O O O Si O O Hf O O O O O O O O O O O O O O Hf O Hf O Hf O O Hf O O O O O Hf Hf O Hf O O O O O Hf O Hf Hf Hf O Hf O Hf O Hf O O O O O O Hf Hf Hf O Hf O O O Hf Hf Hf O O O O Hf Hf O O O Ca O Ca O O O O Po Ca O O Po Ca Po O O Po O", "tags": "11100110101111110100100100100100010101110111101110000011010011101010010111211112112221122211221212112121222222211222121212121112221211212112111211111111111111111111", "positions_angstrom": [[1.682, 2.858, 9.83], [10.475, 7.144, 11.887], [1.547, 5.626, 13.482], [1.158, 9.436, 7.133], [10.282, 9.322, 7.939], [5.732, 8.573, 14.266], [4.035, 2.029, 14.216], [3.871, 9.848, 6.447], [1.61, 1.678, 10.921], [7.702, 5.45, 6.398], [3.87, 0.206, 9.324], [4.221, 5.616, 11.782], [1.435, 5.131, 10.991], [9.146, 7.749, 12.595], [5.298, 7.692, 10.992], [4.665, 3.219, 11.418], [6.388, 6.367, 6.199], [10.509, 1.405, 11.077], [8.786, 3.986, 8.791], [4.925, 8.612, 6.277], [10.25, 4.629, 9.018], [4.45, 1.598, 8.768], [5.206, 7.167, 6.96], [8.259, 0.584, 10.113], [5.641, 7.363, 8.525], [8.546, 9.056, 5.359], [1.345, 6.321, 12.063], [4.771, 2.083, 7.255], [7.656, 3.997, 5.664], [1.225, 4.389, 9.591], [1.164, 9.407, 5.521], [3.706, 4.853, 7.855], [9.131, 0.048, 5.762], [4.733, 4.799, 9.165], [3.899, 6.18, 6.919], [8.512, 3.156, 10.179], [9.299, 10.493, 7.391], [4.143, 7.23, 11.973], [7.506, 8.637, 9.729], [9.515, 8.187, 14.116], [9.624, 7.906, 7.478], [8.708, 9.557, 10.284], [2.102, 2.111, 12.422], [8.902, 1.79, 10.999], [5.151, 9.874, 9.868], [0.422, 7.996, 5.113], [2.603, 0.483, 10.341], [4.491, 7.962, 13.363], [5.109, 4.598, 10.75], [3.931, 3.467, 7.023], [6.352, 2.299, 7.123], [4.395, 0.877, 6.212], [0.125, 0.099, 5.055], [2.744, 9.601, 5.262], [8.886, 4.483, 12.737], [2.353, 1.449, 13.973], [9.46, 7.758, 5.843], [8.953, 9.204, 11.852], [7.792, 2.586, 6.469], [8.871, 6.288, 5.622], [6.686, 7.353, 14.685], [6.689, 4.938, 11.004], [6.314, 4.793, 13.517], [8.246, 1.367, 5.48], [5.907, 8.43, 9.72], [8.867, 2.793, 7.68], [1.789, 2.679, 14.965], [2.251, 5.004, 8.554], [7.91, 5.144, 8.004], [7.518, 5.219, 12.434], [3.472, 9.816, 8.035], [10.156, 9.328, 9.544], [1.46, 2.814, 17.106], [5.799, 7.703, 19.389], [1.659, 9.511, 24.049], [7.933, 9.58, 16.118], [3.278, 5.948, 20.314], [8.56, 4.63, 18.326], [3.244, 1.578, 17.136], [6.902, 6.012, 24.052], [3.164, 9.628, 20.44], [1.802, 8.631, 15.662], [1.974, 7.76, 22.232], [9.717, 9.515, 23.999], [9.713, 6.02, 24.006], [8.203, 1.659, 12.46], [4.185, 6.46, 15.669], [5.754, 0.763, 23.62], [4.504, 4.27, 22.039], [8.346, 6.016, 22.53], [8.277, 4.748, 15.561], [3.916, 7.925, 19.73], [4.504, 0.763, 22.034], [7.229, 4.265, 22.236], [3.567, 8.207, 16.452], [7.228, 0.764, 22.236], [5.541, 3.623, 16.146], [4.46, 6.023, 23.997], [8.468, 6.055, 20.455], [6.705, 6.296, 17.042], [5.758, 4.264, 23.624], [3.004, 0.632, 19.043], [7.228, 7.764, 22.238], [5.905, 5.531, 15.433], [1.977, 0.763, 22.232], [9.756, 0.764, 22.046], [9.716, 2.514, 24.001], [6.903, 9.514, 24.052], [1.974, 4.266, 22.226], [3.092, 9.512, 22.516], [4.461, 9.515, 23.989], [9.923, 0.626, 19.863], [1.748, 5.544, 18.227], [0.511, 0.762, 23.627], [9.755, 4.266, 22.047], [5.753, 7.764, 23.624], [1.148, 1.234, 18.665], [0.512, 4.263, 23.627], [9.024, 2.508, 20.339], [0.509, 7.761, 23.63], [2.915, 7.17, 18.076], [1.658, 6.009, 24.05], [3.9, 9.451, 18.09], [1.658, 2.516, 24.043], [6.588, 9.716, 13.432], [3.466, 2.279, 20.204], [7.055, 6.225, 18.944], [3.094, 6.014, 22.518], [8.344, 9.514, 22.528], [4.461, 2.515, 23.988], [9.732, 4.362, 19.95], [6.902, 2.514, 24.048], [0.504, 9.396, 19.663], [3.141, 4.111, 18.135], [8.346, 2.514, 22.526], [9.788, 7.916, 19.93], [3.093, 2.516, 22.514], [6.033, 1.028, 17.613], [0.749, 3.756, 18.886], [9.756, 7.761, 22.046], [8.527, 9.604, 20.384], [4.18, 4.157, 19.863], [4.984, 1.771, 16.062], [4.503, 7.762, 22.036], [3.007, 10.405, 13.735], [5.947, 4.608, 19.328], [10.374, 4.247, 14.471], [8.76, 0.694, 18.224], [6.085, 2.406, 12.896], [7.853, 6.839, 12.348], [0.392, 6.237, 19.557], [0.716, 0.553, 14.191], [2.532, 7.473, 11.759], [8.192, 0.151, 14.28], [3.23, 4.069, 13.21], [10.0, 2.629, 16.39], [6.894, 1.549, 14.949], [1.375, 9.197, 13.799], [8.561, 7.283, 16.055], [7.234, 9.925, 18.039], [5.032, 9.301, 15.546], [8.577, 7.747, 18.318], [8.136, 3.252, 16.882], [1.081, 4.863, 16.536]]}, "run_times": ["melt and quench of 2 cells with the learned potential PET-MAD, 64 runs (164 atoms): 1,978 to 8,835 s each on 4 vCPUs (AMD EPYC, Intel Xeon).", "r²SCAN relaxation, 127 runs (164 atoms): 495 to 2,556 s each on 16 vCPUs (AMD EPYC, Intel Xeon).", "HSE06 single point, 4 runs (164 atoms): 1,406 to 2,789 s each on 16 vCPUs (Intel Xeon)."]}